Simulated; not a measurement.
{"formula": "YAuS2", "space_group": "Pnma", "property": "refractive index and optical absorption", "method": {"name": "r²SCAN by independent particles, moved to HSE06's gap, without excitons, local fields, phonons or spin–orbit coupling", "program": "dft", "known_error": "In our tests on 54 crystals with direct gaps over 1.2 eV, it missed the refractive index measured below the gap by 3% on average, while Abbe numbers were about a quarter too high, and absorption near the edge was often only half the measured."}, "notes": ["If p, d or f levels of Au form a band edge, spin–orbit coupling mixes them, which can brighten a weak or forbidden transition, though not one that parity forbids, and can shrink the spread between polarisations.", "The onsets share the error of HSE06's gap. In our tests on 150 semiconductors to which it gave 1 to 4 eV, HSE06 missed the measured gap by 0.3 eV on average, and was up to about 1 eV too narrow in ionic ones.", "Coordinates of k are in the reciprocal axes of the conventional cell.", "The remaining notes are on the crystal's structure and ground state.", "The gap in r²SCAN is typically 20 to 30% too narrow, by our tests."], "caution": "Some of these results are doubtful; see the notes after them.", "values": {"refractive_index_at_long_wavelengths": 2.51, "electronic_permittivity": 6.3, "refractive_index_at_589_nm": 2.67, "refractive_index_at_589_nm_by_polarisation": {"along a": 2.66, "along b": 2.48, "along c": 2.86}, "birefringence_at_long_wavelengths": 0.325, "birefringence_at_589_nm": 0.383, "abbe_number": 12, "onset_of_direct_absorption_at_1_per_μm_eV": 3.36, "onset_above_band_gap_eV": 0.32, "onset_of_direct_absorption_at_10_per_μm_eV": 3.71, "direct_absorption_at_589_nm_per_μm": 0, "efficiency_of_an_ideal_solar_cell_0.5_μm_thick_by_direct_absorption_percent": 1.9}, "structure": {"cell": {"a": 12.948, "b": 4.11, "c": 7.221}, "sites": [["Y", "4c", 0.1449, 0.25, 0.0169], ["Au", "4c", 0.3972, 0.25, 0.0233], ["S", "4c", 0.2993, 0.25, 0.7549], ["S", "4c", 0.4499, 0.25, 0.3277]], "relaxed_in": "r²SCAN", "starting_structure": "a calculated one from the Open Quantum Materials Database"}, "ground_state": {"method": "r²SCAN", "program": "dft", "energy_above_hull_meV_per_atom": 32, "magnetic_order": "none"}, "notes_on_the_results": {"notes": ["Every transition is moved up by 0.64 eV, which makes the least direct gap 3.05 eV, as in HSE06. That is also its band gap, to within 0.02 eV.", "The transition across r²SCAN's least direct gap, at the zone-boundary point k = (0.5, 0, 0.5), is forbidden or nearly so: its Kane energy 2|p|²/m is under 0.01 eV. The first transition at that point whose mean Kane energy is 1 eV or more lies 0.60 eV higher.", "Direct absorption that is under 1 per μm, but can still matter in a thick piece, begins at the least direct gap of 3.05 eV.", "Some polarisation reaches 1 per μm at 3.35 eV, and at 3.63 eV all of them do, a spread of 0.29 eV. By axis, it is first reached at 3.35 eV along a, 3.63 eV along b and 3.39 eV along c.", "Up to 10 eV, the mean ε₂, smoothed by 0.1 eV, has peaks of 9.7 at 4.5 eV and 7.8 at 6.8 eV.", "Sunlight (AM1.5G) offers 1.6 mA/cm² above the band gap of 3.04 eV, of which a film 500 nm thick on a mirror, with no reflection at its front, absorbs 0.8. With only the radiative loss of a perfect absorber with that gap, a film's efficiency would be 1.9%.", "Spin–orbit coupling, which is left out, narrows the least direct gap by 0.07 eV, and may move the onsets by as much."]}, "run_times": {"this_property": ["HSE06 single point with band energies (16 atoms, 30 k-points, bands at 6 k-points): 27 s on 16 vCPUs (AMD EPYC).", "r²SCAN single point with independent-particle optics (16 atoms, 48 k-points, 24-point k-mesh for the optics, 175 bands, k·p interpolation between the k-points): 84 s on 4 vCPUs (AMD EPYC).", "r²SCAN single point with independent-particle optics (16 atoms, 48 k-points, 1 k-point for the optics, 48 empty bands): 22 s on 4 vCPUs (AMD EPYC).", "Together these used 14 vCPU-minutes."]}}